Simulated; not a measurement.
{"film": "amorphous Sc₂O₃", "guest": "La", "method": "Plane-wave PAW DFT in our DFT code, at Γ, in fixed periodic cells with one added atom of the guest. Many starts were proposed by a learned potential, and r²SCAN found every structure here, with a cutoff of 330 eV, coarse grids and a held total spin. Energies are single points at those structures, with a free spin and the program's search for lower electronic states, in r²SCAN, r²SCAN+rVV10 and PBEsol at 570 eV, and in HSE06 and DD-PBE0 at 510 eV. (The cutoffs are smooth, and the program's warnings quote their upper ends, 10% higher.) Another method may prefer another site, spin or path than r²SCAN's. DD-PBE0 is PBE0 with 1/ε∞ of exact exchange, here 0.23. A full shell with a wide gap was tested for a magnetic state only in r²SCAN. There is no spin–orbit coupling, and no thermal or zero-point term. A cell's highest filled and lowest empty Kohn–Sham levels are given where they lie at the guest, shifted for its images, which can put them outside the gap.", "cells": "The film is modelled by 6 periodic cells, with no surface, which were chosen from 11 for a low energy and a wide gap. First the learned potential PET-MAD-S 1.6 quenched them from the melt at a median rate of about 300 K/ps, with springs to keep hot anions from pairing. r²SCAN, in an earlier build of our DFT code, then aged each by keeping whichever of over 100 local disturbances lowered it, and r²SCAN+rVV10 relaxed it to zero stress. This record uses 2 of them.", "check_against_measurements": "We found no measured energy of solution or charge level to check these against. Ten ions' bonds in silica, two silicate glasses and As₂Se₃ were a mean of 3.7% from those in X-ray absorption, and mostly too long, which missed our mark of 3%. The measured ions have compensating charges nearby, which these lack, and six are in a glass of another composition.", "known_errors": "Cells scatter by a median 0.14 eV, and in 10 trials another seed's first search moved the stablest energy by a mean of 0.15 eV (each about 6% of a typical one), and at worst by 0.65 eV. In cells four times as large, 9 energies at charge +1 moved by a mean of 0.02 eV (about 1%), 16 at +2 by 0.10 eV (2%), and 10 at higher charges by 0.25 eV (5%), and at worst by 0.53 eV. About a tenth of charged sites have a potential that is centred away from the guest, and can be further off. VASP's r²SCAN, at the same structures, differed from 21 energies of solution by a mean of 0.04 eV (1.5%). A search twice as hard found a site over 0.1 eV lower for 16 of 81 charges, and ended that much higher for 3. Real films have rarer and deeper sites, and other defects, than a few small cells do, and their density may differ.", "film_alone": {"atoms_in_a_cell": {"O": 63, "Sc": 42}, "density_g_per_cm3": 3.88, "r²SCAN_permittivity_at_Γ_as_a_median_of_three_cells": {"static": 20.17, "optical": 4.29}, "gap_at_Γ_eV": {"r²SCAN": 4.35, "r²SCAN+rVV10": 4.34, "PBEsol": 3.83, "HSE06": 5.58, "DD-PBE0": 6.14}}, "definitions": "An energy of solution is that of moving one atom from its own crystal (fcc La, relaxed in each semilocal method on a dense mesh), or from the vacuum, to the lowest site found in a cell. Any electrons go to or from the middle of that method's gap. A real contact sets another Fermi level, and each eV higher adds the charge × 1 eV, so a negative energy needn't mean that the metal dissolves. A charge is the whole cell's, and needn't be the guest's oxidation state. Its images are corrected by Kumagai and Oba's scheme. Charges from 0 to +3 were tried. A learned potential relaxed over 100 starts in a cell, in its voids and its bonds, and at each charge r²SCAN relaxed the lowest few and some others. In cell 2 r²SCAN also started from low sites found there for Rh and Mo. The guest replaces no atom, so a slow reaction with the film could end lower. A charge has values only if r²SCAN leaves no loose electron, hole or spin in the film in at least half of the cells, though the film's own bonds may take up or give a pair of electrons. A level under 0 or over the gap lies in a band. Two of the film's atoms count as bonded up to 0.33 Å over their covalent radii's sum, unless both are Si, Ge, B or P and they share two or more N, O or C neighbours. A bond is listed as broken or made only if their distance also changes by over 0.5 Å, and a metal's contacts with metals, Si or Ge aren't listed.", "stablest_charge_at_mid-gap": {"r²SCAN": "+3", "r²SCAN+rVV10": "+3", "PBEsol": "+3", "HSE06": "+3", "DD-PBE0": "+3"}, "its_mean_energy_of_solution_eV": {"from_its_crystal": {"r²SCAN": -4.59, "r²SCAN+rVV10": -4.9, "PBEsol": -4.46}, "from_the_free_atom": {"r²SCAN": -8.52, "r²SCAN+rVV10": -9.12, "PBEsol": -9.21, "HSE06": -8.53, "DD-PBE0": -8.54}}, "references'_moments_μB": {"the_free_atom": {"r²SCAN": 3.0, "r²SCAN+rVV10": 3.0, "PBEsol": 1.0, "HSE06": 1.0, "DD-PBE0": 1.0}}, "methods_agree_on": {"the_sign_from_its_crystal": true, "the_sign_from_the_free_atom": true}, "by_charge": {"+3": {"mean_from_its_crystal_eV": {"r²SCAN": -4.59, "r²SCAN+rVV10": -4.9, "PBEsol": -4.46}, "mean_from_the_free_atom_eV": {"r²SCAN": -8.52, "r²SCAN+rVV10": -9.12, "PBEsol": -9.21, "HSE06": -8.53, "DD-PBE0": -8.54}, "r²SCAN_lowest_sites": {"cell 1": {"from_its_crystal_eV": -4.58, "charge_correction_in_that_eV": 0.61, "film's_bonds_changed": {"broken": {"Sc–O": 10}, "made": {"Sc–O": 8}}, "neighbours_Å": "O 2.35, O 2.42, O 2.42, O 2.43, O 2.44, O 2.58, O 2.74, O 3.13, O 3.27", "guest's_Bader_charge_e": 2.09, "cell's_moment_μB": 0, "atoms_within_3.6_Å_of_the_guest_xyz": "O 0.32 -1.05 -2.08; O 1.36 1.70 1.07; O -2.36 -0.41 -0.40; O -0.18 -1.22 2.09; O 1.88 0.98 -1.21; O 2.23 -1.28 0.29; O -0.82 2.32 -1.20; O 0.09 -3.13 0.02; Sc 1.22 2.80 -0.73; Sc 1.56 -2.52 -1.34; O -1.90 1.87 1.91; Sc -2.44 1.10 -1.90; Sc 3.19 0.56 0.62; Sc -1.83 -2.40 1.37; Sc -1.07 0.39 3.19; Sc 1.88 0.00 -2.93; Sc 1.68 -2.39 1.90"}, "cell 2": {"from_its_crystal_eV": -4.6, "charge_correction_in_that_eV": 0.81, "film's_bonds_changed": {"broken": {"Sc–O": 30}, "made": {"Sc–O": 32}}, "neighbours_Å": "O 2.34, O 2.35, O 2.49, O 2.49, O 2.54, O 2.70, O 2.92, O 3.02", "guest's_Bader_charge_e": 2.2, "cell's_moment_μB": 0, "atoms_within_3.6_Å_of_the_guest_xyz": "O 2.26 -0.38 0.47; O -1.17 1.35 1.53; O 0.41 0.84 -2.30; O 1.17 2.14 0.52; O -1.53 -1.38 1.49; O -1.40 -1.69 -1.57; O -2.38 1.06 -1.34; O 1.52 -1.98 -1.69; Sc -2.16 0.14 2.66; Sc 3.15 1.44 0.64; Sc -2.48 -2.52 -0.10; Sc 0.93 -0.87 -3.36"}}}}, "charges_with_no_value": {"0": "In r²SCAN an electron lies in the film, away from the guest, in most or all of the cells.", "+1": "In r²SCAN an electron lies in the film, away from the guest, in most or all of the cells.", "+2": "In r²SCAN an electron lies in the film, away from the guest, in most or all of the cells."}, "run_times": ["the guest's starting places, by geometry alone, 2 runs: 5 to 6 s each on 4 vCPUs (AMD EPYC 9755).", "relaxations with a learned potential, and not DFT, 16 runs (106 atoms): 3 to 22 s each on one shared H100.", "relaxations at each charge, in r²SCAN at the searches' cutoff, in our DFT code, 2 runs (106 atoms): 58 to 60 s each on one H100.", "relaxations at each charge, in r²SCAN at the searches' cutoff, in our DFT code, 3 runs (106 atoms): 2 to 285 s each on 4 vCPUs (AMD EPYC 9755).", "single points in r²SCAN, then r²SCAN+rVV10, then PBEsol, with the search for lower states, in our DFT code, 4 runs (105 to 106 atoms): 90 to 162 s each on 8 vCPUs (AMD EPYC, AMD EPYC 9755).", "single points in HSE06, then DD-PBE0, with the search for lower states, in our DFT code, 2 runs (105 atoms): 17 to 23 s each on one H200.", "relaxations of the film with the guest taken out, in r²SCAN at the searches' cutoff, in our DFT code, 2 runs (105 atoms): 105 to 368 s each on 4 vCPUs (AMD EPYC 9755).", "single points in r²SCAN, with the search for lower states, in our DFT code, 2 runs (105 atoms): 91 to 95 s each on 8 vCPUs (AMD EPYC 9755).", "single points in HSE06, then DD-PBE0, with the search for lower states, in our DFT code, 2 runs (106 atoms): 17 to 24 s each on one H100.", "the free atom in r²SCAN, in our DFT code (1 atoms): 119 s on 8 vCPUs (AMD EPYC).", "the free atom in r²SCAN+rVV10, in our DFT code (1 atoms): 150 s on 8 vCPUs (AMD EPYC).", "the free atom in PBEsol, in our DFT code (1 atoms): 238 s on 8 vCPUs (AMD EPYC).", "the free atom in HSE06, in our DFT code (1 atoms): 66 s on 8 vCPUs (AMD EPYC).", "the free atom in DD-PBE0, in our DFT code (1 atoms): 69 s on 8 vCPUs (AMD EPYC).", "the guest's own crystal, relaxed in r²SCAN, in our DFT code (1 atoms): 37 s on 8 vCPUs (AMD EPYC).", "the guest's own crystal, relaxed in r²SCAN+rVV10, in our DFT code (1 atoms): 22 s on 8 vCPUs (AMD EPYC).", "the guest's own crystal, relaxed in PBEsol, in our DFT code (1 atoms): 11 s on 8 vCPUs (AMD EPYC)."]}